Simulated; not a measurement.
{"formula": "FeOF", "space_group": "P4_2/m", "property": "infrared spectrum", "method": {"name": "r²SCAN+U (U = 2.5 eV on Fe), from the harmonic vibrations at Γ and the Born charges, with those charges from Berry phases, and with the electronic permittivity in HSE06", "program": "our DFT code", "known_error": "In our tests of r²SCAN on 200 measured infrared and Raman lines of 41 crystals, half of the frequencies were within 1.6% and nine in ten within 7%, soft ones worst, but no intensity was compared with a measurement; none of those tests was on a magnet."}, "notes": ["In our tests HSE06's electronic permittivity was 5% below the measured one in MnO, and 7 to 25% below PBEsol+U's in four oxides.", "By symmetry, the optical modes are 6Ag + 6Bg + 3Eg, seen in Raman spectra alone; 2Au + 5Eu, seen in infrared spectra alone; and 3Bu, seen in neither.", "Only a few kinds of bond are examined in naming a mode's motion, so it may also stretch others.", "The lines are at their harmonic, transverse frequencies. Stability away from Γ wasn't calculated. Intensities are areas, averaged over directions and for a mole of the formula as it's written. A relative one has the largest as 100, and is null where symmetry forbids the line. Brackets give the direction of the field that is absorbed. Only the main shares of the kinetic energy are given.", "The remaining notes are on the crystal's structure and ground state.", "In our tests on oxides, the gap in r²SCAN with a U missed measured ones by 0.5 eV on average, and was about as often too wide as too narrow.", "r²SCAN+U can choose the wrong magnetic order, or give one to a crystal that really has none."], "values": {"infrared_active_lines": 7, "strongest_line_cm-1": 446, "its_intensity_km_per_mol": 647, "total_intensity_km_per_mol": 1948, "highest_polar_longitudinal_frequency_cm-1": 753, "lines": [{"frequency_cm-1": 96, "symmetry": "Ag", "relative_intensity": null, "raman_active": true, "kinetic_energy": "Fe 82%"}, {"frequency_cm-1": 103, "symmetry": "Bg", "relative_intensity": null, "raman_active": true, "kinetic_energy": "Fe 81%"}, {"frequency_cm-1": 114, "symmetry": "Bg", "relative_intensity": null, "raman_active": true, "kinetic_energy": "F 56%, O 40%"}, {"frequency_cm-1": 129, "symmetry": "Eg", "relative_intensity": null, "raman_active": true, "kinetic_energy": "Fe 81%"}, {"frequency_cm-1": 164, "symmetry": "Bu", "relative_intensity": null, "raman_active": false, "kinetic_energy": "Fe 90%"}, {"frequency_cm-1": 223, "symmetry": "Eu (⊥ c)", "relative_intensity": 17, "raman_active": false, "kinetic_energy": "F 84%"}, {"frequency_cm-1": 225, "symmetry": "Au (∥ c)", "relative_intensity": 36, "raman_active": false, "kinetic_energy": "F 78%, Fe 21%"}, {"frequency_cm-1": 233, "symmetry": "Bg", "relative_intensity": null, "raman_active": true, "kinetic_energy": "F 37%, O 34%, Fe 29%"}, {"frequency_cm-1": 236, "symmetry": "Ag", "relative_intensity": null, "raman_active": true, "kinetic_energy": "F 67%, Fe 23%"}, {"frequency_cm-1": 251, "symmetry": "Eg", "relative_intensity": null, "raman_active": true, "kinetic_energy": "F 94%"}, {"frequency_cm-1": 265, "symmetry": "Eu (⊥ c)", "relative_intensity": 53, "raman_active": false, "kinetic_energy": "O 71%, Fe 26%"}, {"frequency_cm-1": 278, "symmetry": "Bu", "relative_intensity": null, "raman_active": false, "kinetic_energy": "F 98%"}, {"frequency_cm-1": 322, "symmetry": "Ag", "relative_intensity": null, "raman_active": true, "kinetic_energy": "F 71%, Fe 29%"}, {"frequency_cm-1": 333, "symmetry": "Eu (⊥ c)", "relative_intensity": 20, "raman_active": false, "kinetic_energy": "Fe 77%, F 17%"}, {"frequency_cm-1": 363, "symmetry": "Ag", "relative_intensity": null, "raman_active": true, "kinetic_energy": "O 60%, F 31%"}, {"frequency_cm-1": 371, "symmetry": "Bg", "relative_intensity": null, "raman_active": true, "kinetic_energy": "F 57%, Fe 37%"}, {"frequency_cm-1": 402, "symmetry": "Eu (⊥ c)", "relative_intensity": 38, "raman_active": false, "kinetic_energy": "F 70%, Fe 19%"}, {"frequency_cm-1": 413, "symmetry": "Ag", "relative_intensity": null, "raman_active": true, "kinetic_energy": "Fe 47%, O 29%, F 24%"}, {"frequency_cm-1": 442, "symmetry": "Bg", "relative_intensity": null, "raman_active": true, "kinetic_energy": "Fe 47%, F 31%, O 22%"}, {"frequency_cm-1": 446, "symmetry": "Au (∥ c)", "relative_intensity": 100, "raman_active": false, "kinetic_energy": "O 81%, Fe 17%", "motion": "stretches Fe–O"}, {"frequency_cm-1": 466, "symmetry": "Eg", "relative_intensity": null, "raman_active": true, "kinetic_energy": "O 86%", "motion": "stretches Fe–O"}, {"frequency_cm-1": 494, "symmetry": "Bu", "relative_intensity": null, "raman_active": false, "kinetic_energy": "O 89%", "motion": "stretches Fe–O"}, {"frequency_cm-1": 590, "symmetry": "Ag", "relative_intensity": null, "raman_active": true, "kinetic_energy": "O 90%", "motion": "stretches Fe–O"}, {"frequency_cm-1": 699, "symmetry": "Eu (⊥ c)", "relative_intensity": 37, "raman_active": false, "kinetic_energy": "O 90%", "motion": "stretches Fe–O"}, {"frequency_cm-1": 715, "symmetry": "Bg", "relative_intensity": null, "raman_active": true, "kinetic_energy": "O 89%", "motion": "stretches Fe–O"}]}, "structure": {"cell": {"a": 6.567, "c": 3.038}, "sites": [["Fe", "4j", 0.2267, 0.2371, 0], ["O", "4j", 0.2596, 0.9515, 0], ["F", "4j", 0.2638, 0.5537, 0]], "relaxed_in": "r²SCAN+U (U = 2.5 eV on Fe)", "starting_structure": "a calculated one from the Materials Project"}, "ground_state": {"method": "r²SCAN+U", "program": "our DFT code", "energy_above_hull_meV_per_atom": 2, "magnetic_order": "antiferromagnetic"}, "repeats": [{"of": "the infrared spectrum", "report": ["Where the record gives no value, any figure that this repeat has for it isn't a value either.", "The force constants were calculated again, by displacements in VASP with r²SCAN+U, on the first calculation's structure, with no atom relaxed again. The highest mode lies at 717 cm⁻¹. The line at 446 cm⁻¹ moves to 449. The strengths rest on Born charges from Berry phases in VASP with r²SCAN+U. The strongest line, at 449 cm⁻¹ and of symmetry Au, has 632 km/mol for each formula unit. All the infrared modes together have 1918, or 58.56 km/mol for each Å³. The strongest has 33% of the whole spectrum's strength."]}], "notes_on_the_results": {"notes": ["The Born charges, as means over directions and each element's atoms, are 3.56 for Fe, −1.98 for O and −1.58 for F. A line's dipole needn't follow from the mean Born charges, since their principal values run from 2.85 to 4.21 for Fe, from −2.74 to −1.07 for O and from −2.51 to −0.76 for F."]}, "run_times": {"this_property": ["Our DFT code, r²SCAN+U finite-difference Γ-point phonons with their ground state (12 atoms, 108 k-points, spin-polarised): 2.6 min on 16 vCPUs (Intel Xeon).", "Our DFT code, r²SCAN+U single point with Berry-phase polarisation, 13 runs (12 atoms, 250 k-points, spin-polarised): 15 to 37 s each on 16 vCPUs (Intel Xeon), summing to 5.2 min.", "Our DFT code, HSE06 single point (12 atoms, 32 k-points, spin-polarised): 11 s on 16 vCPUs (AMD EPYC).", "Our DFT code, HSE06 DFPT permittivity and Born charges with their ground state (12 atoms, 32 k-points, further k-points of its own for the field's response, spin-polarised): 3.6 min on 16 vCPUs (Intel Xeon).", "Together these used 3.1 vCPU-hours."]}}